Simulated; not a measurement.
{"material": "amorphous Ti₀.₇Zr₀.₃O₂ on InSb", "family": "amorphous insulators on silicon, germanium and other cubic channels", "design": {"channel": "InSb", "host": "Ti", "guest": "Zr", "share": 0.3, "nitrogen": 0}, "what": "one cell of amorphous Ti₀.₇Zr₀.₃O₂", "formula": "Ti24Zr10O68", "method": "Quenched from the melt with the learned potential PET-MAD, which also gave the vibrations, and relaxed with its cell in r²SCAN (our DFT code). The gap with vibrations is from one snapshot, so its difference from the gap at rest is noisy. A gap is at Γ. It passes over one filled level for every 20 anions, and up to as many empty ones that are spread over fewer than ten atoms. The number of empty levels that are passed over is 2 in r²SCAN, 1 in HSE06, and in dielectric-dependent PBE0 1 at rest and 1 in the snapshot. So those four gaps may not all end on the same level. With 1 empty level passed over in each, and the same filled ones, the gaps would be 3.43, 4.65, 5.11 and 4.75 eV. Our DFT code is version 0.2.0, and VASP is version 6.6.1, in our patched build r10. PET-MAD gives forces in two ways, as the gradient of its energy and by a quicker direct prediction, which needn't agree with it. This cell was quenched with the gradient, and the glasses in the method's own check against measurements with the direct forces. The optical permittivity is from r²SCAN in VASP.", "check_against_measurements": {"summary": "This method failed its check, against internal photoemission from one group on 12 channels and photoemission from seven groups on silicon. Between channels, a change in the insulator's conduction edge over the channel's valence edge was 0.68 eV off (root mean square), where 0.5 was allowed and predicting no change gives 0.70. A change of insulator was 0.69 eV off for electrons, against 0.64, and 0.87 for holes, against 0.92. Without silica, both were about twice as far off as predicting no change. Against internal photoemission, the conduction edges of insulators other than silica lay 0.5 eV too low on silicon, on average, and 0.5 eV too high on germanium. Barriers for holes were 0.7 eV too high on average, and Al₂O₃'s and HfO₂'s on silicon 0.9 to 2.3 eV too high. Nine of the alloy channels weren't compared, SiGe among them. The channel's gap, which the barrier for electrons subtracts, is unchecked, as are the density, the permittivity and the bonds.", "properties": {}}, "caveats": ["By our own rule, a cell is partly crystallised if its cations' strongest Bragg peak is over half a perfect crystal's. Glassy ones have 0.15 to 0.4 of it, and some lie between.", "The hybrid's gaps of these glasses can miss those of real films by about 2 eV either way. Silica's is 9.9 eV against a measured 8.9 (Afanas'ev and Stesmans, 2000)."], "quench_ps": 14.7, "partly_crystallised": false, "density_g_cm3": 3.687, "optical_permittivity_zz": 4.575, "gap_ev": {"r2scan": 3.506, "hse06": 4.646, "dielectric_dependent_pbe0": 5.111, "dielectric_dependent_pbe0_with_vibrations": 4.745}, "cations": {"Ti": {"anions_around": 5.417, "median_bond_angstrom": 1.917}, "Zr": {"anions_around": 6.6, "median_bond_angstrom": 2.132}}, "largest_force_left_ev_angstrom": 0.039, "structure_from_learned_potential": {"lattice_angstrom": [[11.285, 0.0, 0.0], [0.0, 11.285, 0.0], [0.0, 0.0, 11.285]], "sites_fractional": [["O", 0.6284, 0.5026, 0.8559], ["O", 0.5945, 0.5524, 0.3079], ["O", 0.1632, 0.7662, 0.975], ["O", 0.7907, 0.3898, 0.3591], ["Zr", 0.7873, 0.8074, 0.8668], ["O", 0.6983, 0.2473, 0.8976], ["O", 0.4888, 0.9482, 0.0719], ["O", 0.4051, 0.8221, 0.6711], ["O", 0.6262, 0.2552, 0.4647], ["Zr", 0.8116, 0.7496, 0.5934], ["Ti", 0.2794, 0.9136, 0.7211], ["Ti", 0.7712, 0.5053, 0.7394], ["O", 0.2149, 0.9948, 0.3338], ["O", 0.4673, 0.5868, 0.7209], ["Ti", 0.6285, 0.4347, 0.4215], ["O", 0.8933, 0.9542, 0.8646], ["O", 0.5282, 0.3412, 0.2828], ["Ti", 0.7408, 0.0267, 0.5575], ["Zr", 0.6666, 0.9536, 0.108], ["O", 0.7262, 0.6784, 0.7409], ["O", 0.8401, 0.1379, 0.5116], ["O", 0.9901, 0.1644, 0.9926], ["O", 0.0827, 0.149, 0.4806], ["O", 0.6592, 0.119, 0.6776], ["Ti", 0.1364, 0.2389, 0.085], ["O", 0.6554, 0.1043, 0.222], ["Ti", 0.1303, 0.995, 0.4696], ["Ti", 0.4814, 0.5646, 0.8982], ["O", 0.999, 0.27, 0.194], ["O", 0.2214, 0.3718, 0.1047], ["O", 0.8465, 0.4544, 0.8668], ["O", 0.0241, 0.8771, 0.3875], ["O", 0.3651, 0.967, 0.8509], ["O", 0.0769, 0.5613, 0.486], ["Zr", 0.3261, 0.9971, 0.2046], ["Ti", 0.8821, 0.3886, 0.2258], ["O", 0.7835, 0.2854, 0.1272], ["Ti", 0.6161, 0.8703, 0.3986], ["Ti", 0.4924, 0.4836, 0.2092], ["Zr", 0.0601, 0.6922, 0.3631], ["Zr", 0.2208, 0.4511, 0.9408], ["O", 0.4935, 0.7295, 0.9109], ["Ti", 0.3623, 0.7175, 0.3427], ["O", 0.4259, 0.1099, 0.2931], ["O", 0.8962, 0.0254, 0.2208], ["Zr", 0.9572, 0.6267, 0.1067], ["Ti", 0.8818, 0.8913, 0.3075], ["Ti", 0.9721, 0.2131, 0.5746], ["Ti", 0.0709, 0.6901, 0.8611], ["O", 0.5525, 0.4773, 0.0573], ["O", 0.8928, 0.6828, 0.4491], ["O", 0.4188, 0.6506, 0.4819], ["O", 0.4608, 0.2772, 0.6958], ["O", 0.9579, 0.5235, 0.2909], ["O", 0.5236, 0.432, 0.5463], ["O", 0.7954, 0.8945, 0.4582], ["O", 0.7218, 0.3644, 0.6753], ["O", 0.2639, 0.4331, 0.6087], ["O", 0.7723, 0.9136, 0.6792], ["O", 0.3658, 0.5883, 0.2384], ["O", 0.3348, 0.5836, 0.0038], ["O", 0.9055, 0.5449, 0.6431], ["Ti", 0.4061, 0.4289, 0.6709], ["Ti", 0.8842, 0.5089, 0.4616], ["O", 0.0854, 0.5579, 0.9958], ["Zr", 0.0897, 0.4638, 0.631], ["O", 0.1582, 0.2808, 0.9165], ["O", 0.6068, 0.0233, 0.4524], ["O", 0.9236, 0.7602, 0.2215], ["O", 0.3752, 0.4381, 0.8441], ["O", 0.3101, 0.8115, 0.1745], ["O", 0.1259, 0.0448, 0.7943], ["O", 0.7291, 0.8059, 0.0313], ["O", 0.9088, 0.1529, 0.7434], ["O", 0.8338, 0.4965, 0.1027], ["O", 0.7289, 0.5379, 0.5097], ["O", 0.4678, 0.8476, 0.3419], ["O", 0.1236, 0.6502, 0.1971], ["O", 0.2268, 0.1121, 0.1122], ["O", 0.1331, 0.5552, 0.7847], ["Ti", 0.4878, 0.8914, 0.9159], ["Ti", 0.4899, 0.7035, 0.6095], ["O", 0.2229, 0.749, 0.404], ["O", 0.7053, 0.8645, 0.2617], ["O", 0.6368, 0.9473, 0.8743], ["O", 0.2463, 0.983, 0.5822], ["Ti", 0.2432, 0.6914, 0.0934], ["O", 0.9442, 0.7642, 0.74], ["Ti", 0.0096, 0.9244, 0.7425], ["Ti", 0.0545, 0.1809, 0.8277], ["Zr", 0.7165, 0.3991, 0.9823], ["Ti", 0.5648, 0.1731, 0.3262], ["O", 0.9248, 0.7071, 0.9489], ["O", 0.1506, 0.8183, 0.7583], ["O", 0.7737, 0.0681, 0.0206], ["O", 0.0761, 0.2872, 0.6984], ["Ti", 0.6042, 0.2698, 0.6267], ["O", 0.9629, 0.364, 0.5178], ["O", 0.0039, 0.9589, 0.594], ["Zr", 0.7579, 0.0948, 0.8341], ["Ti", 0.88, 0.1506, 0.1146], ["O", 0.6271, 0.767, 0.5329]]}, "structure_after_r2scan": {"lattice_angstrom": [[11.193, 0.398, 0.048], [0.398, 11.136, -0.045], [0.048, -0.045, 11.392]], "sites_fractional": [["O", 0.6319, 0.5043, 0.8469], ["O", 0.5901, 0.5588, 0.2936], ["O", 0.195, 0.7222, 0.977], ["O", 0.7889, 0.3876, 0.3507], ["Zr", 0.7893, 0.7988, 0.8719], ["O", 0.7313, 0.2539, 0.8803], ["O", 0.4823, 0.9454, 0.0713], ["O", 0.4367, 0.8416, 0.7264], ["O", 0.6202, 0.2669, 0.4546], ["Zr", 0.833, 0.7661, 0.5912], ["Ti", 0.2697, 0.9162, 0.7431], ["Ti", 0.7702, 0.5169, 0.7288], ["O", 0.2258, 0.9944, 0.348], ["O", 0.4704, 0.6016, 0.7265], ["Ti", 0.627, 0.4471, 0.4101], ["O", 0.8856, 0.9471, 0.8695], ["O", 0.5135, 0.3507, 0.2689], ["Ti", 0.7351, 0.0416, 0.5476], ["Zr", 0.658, 0.9513, 0.1041], ["O", 0.7156, 0.6945, 0.7316], ["O", 0.835, 0.149, 0.5062], ["O", 0.9836, 0.1604, 0.9779], ["O", 0.0768, 0.1122, 0.5119], ["O", 0.654, 0.1336, 0.6718], ["Ti", 0.1311, 0.2186, 0.08], ["O", 0.6413, 0.1062, 0.2161], ["Ti", 0.14, 0.9561, 0.4692], ["Ti", 0.484, 0.5605, 0.9121], ["O", 0.9949, 0.2541, 0.1853], ["O", 0.2251, 0.3385, 0.1109], ["O", 0.8553, 0.4728, 0.8517], ["O", 0.0224, 0.8815, 0.3675], ["O", 0.345, 0.9795, 0.8754], ["O", 0.078, 0.5573, 0.4779], ["Zr", 0.3369, 0.9926, 0.2106], ["Ti", 0.8802, 0.3808, 0.2185], ["O", 0.7764, 0.2868, 0.1211], ["Ti", 0.6127, 0.8782, 0.3996], ["Ti", 0.4856, 0.4917, 0.1961], ["Zr", 0.06, 0.6898, 0.3605], ["Zr", 0.23, 0.4305, 0.9601], ["O", 0.473, 0.7236, 0.9368], ["Ti", 0.3607, 0.7351, 0.3646], ["O", 0.4117, 0.126, 0.293], ["O", 0.8836, 0.0206, 0.2017], ["Zr", 0.9635, 0.6159, 0.108], ["Ti", 0.875, 0.8928, 0.2981], ["Ti", 0.9659, 0.2108, 0.5755], ["Ti", 0.0792, 0.6866, 0.864], ["O", 0.5727, 0.4795, 0.0513], ["O", 0.8895, 0.6875, 0.4372], ["O", 0.4298, 0.6991, 0.509], ["O", 0.476, 0.3067, 0.7072], ["O", 0.9562, 0.5144, 0.2842], ["O", 0.521, 0.4498, 0.5433], ["O", 0.7973, 0.9078, 0.4516], ["O", 0.737, 0.3721, 0.6599], ["O", 0.2633, 0.4364, 0.6107], ["O", 0.7835, 0.9365, 0.6746], ["O", 0.362, 0.6002, 0.2713], ["O", 0.3571, 0.5399, 0.0563], ["O", 0.8992, 0.5612, 0.6272], ["Ti", 0.4072, 0.4535, 0.67], ["Ti", 0.8839, 0.5092, 0.4492], ["O", 0.0844, 0.5294, 0.996], ["Zr", 0.0861, 0.464, 0.6265], ["O", 0.1628, 0.2679, 0.9138], ["O", 0.5974, 0.0363, 0.4468], ["O", 0.9229, 0.7546, 0.2193], ["O", 0.3682, 0.4626, 0.8476], ["O", 0.3046, 0.811, 0.1918], ["O", 0.1296, 0.0389, 0.7797], ["O", 0.7259, 0.7961, 0.0328], ["O", 0.9196, 0.1217, 0.7309], ["O", 0.8439, 0.4897, 0.0926], ["O", 0.7235, 0.5439, 0.4928], ["O", 0.4636, 0.8642, 0.3382], ["O", 0.1289, 0.6386, 0.1979], ["O", 0.2158, 0.0834, 0.1102], ["O", 0.1209, 0.5549, 0.7779], ["Ti", 0.4774, 0.8883, 0.9071], ["Ti", 0.5161, 0.7254, 0.6365], ["O", 0.2113, 0.7632, 0.4226], ["O", 0.7, 0.8672, 0.261], ["O", 0.63, 0.9412, 0.8703], ["O", 0.2531, 0.9449, 0.5909], ["Ti", 0.2618, 0.6785, 0.1158], ["O", 0.9404, 0.7598, 0.751], ["Ti", 0.9975, 0.9269, 0.7362], ["Ti", 0.0547, 0.1803, 0.8232], ["Zr", 0.7328, 0.405, 0.9695], ["Ti", 0.5517, 0.1822, 0.3217], ["O", 0.9382, 0.7121, 0.9598], ["O", 0.1472, 0.8179, 0.777], ["O", 0.7536, 0.0695, 0.0117], ["O", 0.0559, 0.2925, 0.703], ["Ti", 0.6099, 0.2919, 0.6173], ["O", 0.9685, 0.364, 0.5087], ["O", 0.0012, 0.888, 0.5858], ["Zr", 0.7524, 0.0849, 0.8233], ["Ti", 0.8671, 0.144, 0.096], ["O", 0.6411, 0.788, 0.5365]]}, "run_times": ["r²SCAN and HSE06 on the channel's crystal in our DFT code (8 atoms): 59 s on 16 vCPUs (AMD EPYC).", "melt and quench of the insulator on the channel with PET-MAD, 10 runs (280 atoms): 704 to 1,795 s each on 16 vCPUs (AMD EPYC, Intel Xeon).", "r²SCAN relaxation of the stack in our DFT code, 10 runs (280 atoms): 520 to 1,138 s each on 16 vCPUs (AMD EPYC, Intel Xeon).", "melt, quench and vibrations of the glass with PET-MAD, on its energy's gradient, 6 runs (102 atoms): 3,363 to 4,327 s each on 4 vCPUs (AMD EPYC).", "r²SCAN relaxation of the glass in our DFT code, 6 runs (102 atoms): 132 to 402 s each on 16 vCPUs (AMD EPYC).", "levels of the glass in our DFT code, once with HSE06 and twice with dielectric-dependent PBE0, 6 runs (102 atoms): 235 to 548 s each on 16 vCPUs (AMD EPYC)."]}